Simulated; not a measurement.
{"subject": "Segregation of S in place of Si to the coincidence interface of B20 CoSi(001) with Ru(0001)", "series": ["Guests in place of Si at the coincidence interface of B20 CoSi(001) with Ru(0001), in which the guest changes", "S in place of Si at the interfaces of CoSi (B20), in which the other material or the faces that meet changes"], "method": "Plane-wave PAW r²SCAN, at a cutoff of 510 eV, with no spin–orbit coupling, zero-point energy or entropy. The periodic cell has 180 sites and one guest for every 0.96 nm² of the interface, 9.8 Å from its images. Its size is fixed, and its second interface, whose atoms are held, is 13.6 Å away across the CoSi. The learned potential PET-MAD proposed forms at the interface from 71 starts. r²SCAN relaxed 7 of those forms, mostly the likeliest to be lowest. The perfect crystal, in a cell of 128 sites, was searched likewise. Throughout, the perfect crystal included, the guest replaces one Si atom. It may prefer another sort of site, which isn't compared here. A guest beside a vacancy wasn't tried, and a large one may lie lower there. Nor was it tried on the sites of the Ru or inside that, where it may lie lower. Relaxations ran to 0.015 eV/Å, looser than the program's default, on 4 k-points with a Gaussian smearing of 0.25 eV. Each energy is a single point on 26 k-points, at a smearing of 0.15 eV, with a search for lower electronic states, extrapolated to no smearing. In those the program solves a few k-points and interpolates to the rest, which isn't its default, and the search's trials take a coarser mesh. The other cells' meshes are about as dense. The other methods are such single points on r²SCAN's lowest structures, scaled to their own volume of CoSi: PBEsol (390 eV, lengths × 1.0007) and RPBE (390 eV, lengths × 1.0174). Neighbours are an element's atoms up to 1.25 times as far as its nearest. A segregation energy is a form's energy less that of the guest's lowest form in the perfect crystal, so a negative one means that the interface binds it. Whether the guest would dissolve or precipitate isn't tested.", "known_errors": "In our tests on 6 cases at interfaces, twice the area moved the lowest segregation energy by 0.04 eV on average (8% of the mean size, and at most 0.11 eV), and the change in the work of separation by 0.07 eV on average (8% of the mean size, and at most 0.18 eV). Harder searches on other potentials found a form over 0.05 eV lower, in the bulk or at the interface, in none of 20 random cases, and on the faces in 4 of 20. None of those tests had a compound wire or SiO2. ", "lab_check": "Too few measurements could be compared to pass or fail our segregation energies at interfaces. Against the only one, a loosely measured enthalpy at Al's interface with Al₂O₃, r²SCAN bound the guest too weakly, by 57% of the measured size.", "clean_interface": {"method": "r²SCAN", "surface_cells_of_wire_and_partner": [5, 15], "angle_between_their_shortest_lattice_vectors_deg": 11.6, "wire_strain_percent": 0, "partner_principal_strains_percent": [2.5, -1.4], "wire_thickness_A": 13.6, "partner_thickness_A": 8.5, "wire_atoms_in_a_full_layer": 20, "wire_atoms_added_at_the_interface": 0, "wires_outer_layers": [{"atoms": 20, "spacing_from_the_partners_first_layer_A": 2.33}], "pairs_across_the_interface": {"Co-Ru": {"shortest_A": 2.32, "within_3.26_A": {"pairs_per_nm2": 27.1, "mean_A": 2.82}}, "Si-Ru": {"shortest_A": 2.28, "within_3.08_A": {"pairs_per_nm2": 25.0, "mean_A": 2.67}}}, "work_of_separation_J_m2": 3.57, "work_of_parting_one_layer_within_the_wire_J_m2": 3.4, "doubts": ["Some of these results are doubtful; see the notes after them."], "found_by": "learned potentials' searches over translations and the number of the wire's formula units, with the lowest forms relaxed in r²SCAN. The orientation and termination were chosen, and the interface was kept sharp.", "notes_on_the_results": {"doubts": ["It has an electronic state 0.23 eV a cell below the one in which it was relaxed."]}}, "doubts": ["Some of these results are doubtful; see the notes after them."], "in_the_perfect_crystal": [{"form": "in place of Si", "r²SCAN": {"site_without_the_guest": {"neighbours": "7 Co at a mean 2.35 Å and 6 Si at a mean 2.71 Å", "Voronoi_volume_A3": 10.6}, "guest_to_neighbours_A": {"Co": [2.23, 2.23, 2.23, 2.27, 2.38, 2.38, 2.38], "Si": [2.77, 2.78, 2.78, 2.81, 2.81, 2.81]}, "guest_Voronoi_volume_A3": 10.4, "largest_move_of_the_host_A": 0.08, "guest_Bader_charge_e": -0.69}}], "at_the_interface": [{"form": "in place of Si, 1.0 Å from the plane", "such_places_per_nm2": 1.04, "r²SCAN": {"site_without_the_guest": {"neighbours": "5 Co at a mean 2.35 Å, 3 Ru at a mean 2.64 Å and 3 Si at a mean 2.70 Å", "Voronoi_volume_A3": 11.5}, "guest_to_neighbours_A": {"Co": [2.19, 2.22, 2.23, 2.24, 2.44], "Ru": [2.26], "Si": [2.7, 2.79, 2.84]}, "guest_Voronoi_volume_A3": 11.1, "largest_move_of_the_host_A": 0.2, "guest_Bader_charge_e": -0.67, "segregation_energy_eV": -1.2}}, {"form": "in place of Si, 0.7 Å from the plane (the roomiest site)", "such_places_per_nm2": 1.04, "r²SCAN": {"site_without_the_guest": {"neighbours": "6 Co at a mean 2.44 Å, 5 Si at a mean 2.83 Å and 4 Ru at a mean 3.04 Å", "Voronoi_volume_A3": 12.2}, "guest_off_that_site_A": 0.86, "guest_to_neighbours_A": {"Co": [2.16, 2.24, 2.28], "Ru": [2.37, 2.41, 2.45], "Si": [2.51, 3.01]}, "guest_Voronoi_volume_A3": 12.5, "largest_move_of_the_host_A": 0.27, "guest_Bader_charge_e": -0.65, "segregation_energy_eV": -1.01}}, {"form": "in place of Si, 1.0 Å from the plane", "such_places_per_nm2": 1.04, "r²SCAN": {"site_without_the_guest": {"neighbours": "5 Co at a mean 2.34 Å, 2 Ru at a mean 2.50 Å and 3 Si at a mean 2.57 Å", "Voronoi_volume_A3": 10.9}, "guest_off_that_site_A": 0.35, "guest_to_neighbours_A": {"Co": [2.16, 2.17, 2.19, 2.24, 2.25], "Ru": [2.26], "Si": [2.62, 2.65, 2.76]}, "guest_Voronoi_volume_A3": 10.4, "largest_move_of_the_host_A": 0.44, "guest_Bader_charge_e": -0.69, "segregation_energy_eV": -1.0}}, {"form": "in place of Si, 1.0 Å from the plane", "such_places_per_nm2": 1.04, "r²SCAN": {"site_without_the_guest": {"neighbours": "5 Co at a mean 2.34 Å, 3 Ru at a mean 2.58 Å and 3 Si at a mean 2.65 Å", "Voronoi_volume_A3": 11.0}, "guest_to_neighbours_A": {"Co": [2.19, 2.21, 2.22, 2.23, 2.32], "Ru": [2.26], "Si": [2.66, 2.68, 2.87]}, "guest_Voronoi_volume_A3": 10.8, "largest_move_of_the_host_A": 0.35, "guest_Bader_charge_e": -0.69, "segregation_energy_eV": -0.95}}, {"form": "in place of Si, 0.8 Å from the plane", "such_places_per_nm2": 1.04, "r²SCAN": {"site_without_the_guest": {"neighbours": "6 Co at a mean 2.36 Å, 5 Si at a mean 2.72 Å and 1 Ru at a mean 2.66 Å", "Voronoi_volume_A3": 11.3}, "guest_off_that_site_A": 1.04, "guest_to_neighbours_A": {"Co": [2.16, 2.18, 2.23], "Ru": [2.25, 2.48, 2.5], "Si": [2.4, 2.99]}, "guest_Voronoi_volume_A3": 11.7, "largest_move_of_the_host_A": 0.38, "guest_Bader_charge_e": -0.74, "segregation_energy_eV": -0.86}}, {"form": "in place of Si, 0.7 Å from the plane", "such_places_per_nm2": 1.04, "r²SCAN": {"site_without_the_guest": {"neighbours": "5 Co at a mean 2.34 Å, 5 Si at a mean 2.77 Å and 3 Ru at a mean 2.86 Å", "Voronoi_volume_A3": 11.5}, "guest_off_that_site_A": 0.75, "guest_to_neighbours_A": {"Co": [2.1, 2.27, 2.32], "Ru": [2.34, 2.36, 2.36], "Si": [2.48, 2.74]}, "guest_Voronoi_volume_A3": 11.5, "largest_move_of_the_host_A": 0.11, "guest_Bader_charge_e": -0.69, "segregation_energy_eV": -0.83}}, {"form": "in place of Si, 3.1 Å from the plane (the tightest site)", "such_places_per_nm2": 1.04, "r²SCAN": {"site_without_the_guest": {"neighbours": "7 Co at a mean 2.33 Å and 6 Si at a mean 2.72 Å", "Voronoi_volume_A3": 10.4}, "guest_to_neighbours_A": {"Co": [2.18, 2.19, 2.21, 2.23, 2.27, 2.42, 2.48], "Si": [2.75, 2.79, 2.8, 2.82, 2.84, 2.85]}, "guest_Voronoi_volume_A3": 10.2, "largest_move_of_the_host_A": 0.15, "guest_Bader_charge_e": -0.69, "segregation_energy_eV": -0.31}}], "lowest_form": {"segregation_energy_eV": {"r²SCAN": -1.2, "PBEsol": -1.09, "RPBE": -1.06}, "agreement": "The methods agree on the sign. In r²SCAN, PBEsol and RPBE the interface binds the guest. They span 0.14 eV, or 12% of the largest."}, "cohesion": {"method": "The cell is parted between its two materials by 13 Å of vacuum, with a dipole correction, and relaxed. The change in the work of separation is the guest's energy on the faces less that in its lowest form at the interface (Rice and Wang's measure), so a positive one strengthens it and a negative one embrittles it. This is ideal brittle parting, with no plasticity, and it matters only as far as the guest gathers there. r²SCAN relaxed 5 forms on the faces, all but one from the potential. The two materials stay joined at the cell's second interface.", "lab_check": "This sort missed its lab check, of the sign of a guest's effect on adhesion. With the guest in the lowest form that counted on either face, r²SCAN (in some cases r²SCAN+rVV10) had the right sign in 12 of 13 cases where it lowers a measured adhesion, and in 6 of 11 where it raises one (3 of 11 before we found values on oxides' faces unsound, and stopped counting them). With the guest kept on the wire's face those were 9 of 13 and 9 of 11. Most of the measurements are loose, and a bare face can be far more reactive than a real one.", "doubts": ["Some of these results are doubtful; see the notes after them."], "with_the_guest_on_the_face_of_the_wire": {"form": "in place of Si, 0.2 Å beyond the outermost plane of the face of CoSi", "r²SCAN": {"site_without_the_guest": {"neighbours": "5 Co at a mean 2.35 Å and 3 Si at a mean 2.65 Å"}, "guest_off_that_site_A": 0.33, "guest_to_neighbours_A": {"Co": [2.19, 2.24, 2.33, 2.4, 2.68], "Si": [2.89, 2.91, 3.01]}, "largest_move_of_the_host_A": 0.15, "guest_Bader_charge_e": -0.7, "change_in_work_function_eV": -0.08, "segregation_energy_eV": -2.51}, "change_in_work_of_separation_eV_per_guest": {"r²SCAN": -1.31, "PBEsol": -1.07, "RPBE": -1.27}, "at_this_coverage": {"r²SCAN": {"J_m2": -0.22, "percent_of_the_clean_work": -6.1}}, "agreement": "The methods agree on the sign. In r²SCAN, PBEsol and RPBE it lowers the work of this parting, which isn't the easiest. They span 0.24 eV, or 18% of the largest."}, "with_the_guest_on_the_face_of_the_other_material": {"form": "1.6 Å beyond the outermost plane of the face of Ru, with one Si site left empty on the other face", "r²SCAN": {"site_without_the_guest": {"neighbours": "6 Co at a mean 2.38 Å and 5 Si at a mean 2.76 Å"}, "guest_to_neighbours_A": {"Ru": [2.3, 2.3, 2.3]}, "largest_move_of_the_host_A": 0.22, "guest_Bader_charge_e": -0.51, "change_in_work_function_eV": 0.07, "segregation_energy_eV": -3.08}, "change_in_work_of_separation_eV_per_guest": {"r²SCAN": -1.88, "PBEsol": -0.98, "RPBE": -1.62}, "at_this_coverage": {"r²SCAN": {"J_m2": -0.31, "percent_of_the_clean_work": -8.8}}, "agreement": "The methods agree on the sign. In r²SCAN, PBEsol and RPBE it lowers the work of separation of the interface. They span 0.90 eV, or 48% of the largest."}, "notes_on_the_results": {"doubts": ["In r²SCAN and RPBE, on the faces, the cell without the guest is magnetic, which may be an artefact.", "The clean CoSi parts more easily within itself, so this isn't where the joint would break, and its own atoms may also gain by staying on the other face."]}}, "structure": {"about": "The lowest form at the interface, relaxed in r²SCAN, in Å, from the guest outwards. The interface is normal to z.", "cell": [[8.764, 4.382, 0.0], [-4.382, 8.764, 0.0], [-0.445, -0.532, 22.014]], "atoms": "S 0.00 0.00 0.00; Co 2.05 -0.09 -0.76; Co -0.18 0.85 -2.04; Co 0.60 2.15 -0.03; Co 0.72 -2.12 -0.07; Ru -0.86 -0.06 2.09; Co -2.33 -0.10 -0.70; Si 0.73 -1.36 -2.22; Si -1.54 -2.28 -0.47; Si -1.58 2.24 -0.74; Ru 1.80 -0.97 2.02; Ru 1.26 1.64 2.18; Ru -0.30 -2.71 2.07; Ru -1.44 2.55 1.80; Co -1.45 -1.28 -2.99; Si 2.85 2.15 -0.44; Si 2.07 0.86 -2.91; Si 2.94 -2.22 -0.34; Si 0.69 3.06 -2.13; Si -2.34 0.83 -2.89; Ru -2.81 -1.80 2.14; Co -0.22 -3.45 -2.09; Ru -3.39 0.78 2.11; Co -3.64 2.19 0.03; Si -0.13 0.03 -4.32; Si -0.34 4.31 0.00; Ru 0.25 -1.22 4.14; Si -0.19 -4.33 0.09; Si 4.34 -0.17 0.06; Ru -0.36 1.42 4.13; Co -3.72 -2.32 0.05; Ru 3.78 0.82 2.10; Co 2.94 -1.28 -3.03; Si -3.70 -1.36 -2.07; Si -4.50 0.04 0.06; Co -1.47 3.09 -2.99; Ru 2.34 -3.56 1.87; Co 4.17 0.87 -2.04; Co 2.01 4.29 -0.73; Ru 0.75 4.30 2.01; Co 0.74 2.17 -4.24; Ru 2.30 0.49 4.23; Co 1.95 -4.37 -0.85; Ru -2.38 -0.35 4.24; Co 0.74 -2.21 -4.31; Si 2.05 -3.51 -2.95; Ru 3.27 3.36 1.87; Co -4.57 0.88 -2.07; Co -2.35 -4.45 -0.85; Si -2.33 -3.52 -2.93; Ru 4.39 -1.80 2.11; Co 2.94 3.09 -2.96; Si -3.73 3.06 -2.13; Ru -2.27 -4.46 1.91; Ru 2.83 -2.14 4.11; Ru -1.82 -3.02 4.14; Ru 1.73 3.14 4.17; Co 2.01 -0.01 -5.18; Ru -2.92 2.25 4.18; Si 5.06 -1.37 -2.14; Co -0.22 5.28 -2.08; Co -2.37 -0.01 -5.17; Ru -4.02 3.40 2.14; Ru 0.82 -3.83 4.13; Co 5.21 -2.34 -0.03; Si -1.50 -2.16 -5.13; Ru -0.94 4.01 4.06; Si -1.50 2.23 -5.12; Co -3.64 2.17 -4.25; Co -3.64 -2.20 -4.25; Si 4.26 0.04 -4.31; Si -0.13 -4.35 -4.32; Si -0.13 4.41 -4.31; Si -4.52 0.03 -4.30; Si -5.82 2.22 -0.65; Si 2.89 2.23 -5.11; Si 2.89 -2.15 -5.15; Si 2.05 5.23 -2.88; Ru -0.77 -0.07 6.29; Ru 4.91 -0.34 4.12; Ru -4.44 -2.08 4.14; Co -0.17 0.92 -6.44; Ru -5.04 0.51 4.11; Co -1.45 -5.67 -3.00; Ru -6.07 1.68 1.90; Ru 1.16 1.66 6.28; Ru 1.79 -1.00 6.29; Si 0.71 -1.33 -6.52; Ru -0.27 -2.67 6.21; Ru -1.41 2.54 6.27; Co 5.13 -2.22 -4.27; Co 2.01 4.37 -5.16; Ru -1.26 -5.65 4.07; Co 2.01 -4.39 -5.18; Ru -2.91 -1.87 6.23; Ru 1.13 5.78 4.12; Co -2.37 -4.39 -5.18; Si 0.70 3.06 -6.50; Ru -3.52 0.80 6.26; Co -0.17 -3.47 -6.47; Ru 3.87 0.79 6.26; Ru 2.39 -3.63 6.21; Si -3.67 -1.33 -6.50; Ru 0.58 4.32 6.21; Co -1.43 -1.28 -7.37; Si 2.08 0.87 -7.30; Si -2.31 0.87 -7.30; Co 4.22 0.91 -6.45; Ru 4.42 -1.83 6.20; Ru 3.27 3.45 6.29; Co -4.55 0.91 -6.44; Ru -2.32 -4.50 6.22; Co 2.96 -1.28 -7.37; Si -3.69 3.06 -6.50; Si -5.88 2.22 -5.13; Co -1.43 3.13 -7.36; Ru 0.32 -5.35 6.18; Co -0.17 5.29 -6.46; Si 5.09 -1.33 -6.51; Si 2.08 -3.51 -7.34; Si -2.30 -3.53 -7.33; Co 2.95 3.11 -7.35; Ru -2.37 -0.41 8.25; Ru -0.36 1.40 8.50; Ru 0.17 -1.24 8.58; Ru 2.32 0.59 8.35; Si -0.12 0.06 -8.69; Ru -6.10 1.65 6.27; Co 0.78 2.20 -8.62; Co 0.77 -2.20 -8.66; Ru -1.80 -2.97 8.27; Ru 1.63 3.16 8.27; Ru 2.93 -2.21 8.26; Ru 0.72 -3.86 8.25; Ru -3.06 2.29 8.32; Si 2.07 5.24 -7.32; Ru -0.97 4.02 8.38; Co -1.43 -5.65 -7.38; Co -3.60 2.20 -8.62; Co -3.59 -2.21 -8.64; Co 2.02 0.03 -9.49; Si 4.30 0.03 -8.73; Ru -4.47 -2.11 8.38; Ru 4.85 -0.38 8.45; Si -4.48 0.04 -8.68; Si -0.10 -4.34 -8.75; Si -0.10 4.43 -8.75; Co -2.34 0.03 -9.53; Si -1.48 2.27 -9.49; Si -1.45 -2.15 -9.52; Ru -5.03 0.52 8.58; Ru -1.17 -5.57 8.25; Si 2.93 2.23 -9.48; Si 2.93 -2.12 -9.53; Ru 1.06 5.79 8.35; Co 5.16 -2.20 -8.64; Si 1.50 0.46 10.47; Co -1.83 -1.72 10.38; Co 2.04 4.36 -9.57; Si -2.79 0.52 10.33; Co 2.44 -1.61 10.39; Co -2.34 -4.39 -9.59; Co -2.35 4.42 -9.59; Co -0.16 1.00 -10.80; Co -1.81 2.63 10.42; Co 2.61 2.54 10.39; Si 0.73 -1.28 -10.94; Si 0.35 2.63 10.81; Si 1.78 -3.93 10.30; Si -2.69 -3.95 10.31; Si -5.86 2.23 -9.50; Co -0.09 -3.43 -10.93; Si 1.77 4.71 10.32; Si -3.57 -1.28 -10.98; Co -4.47 0.97 -10.75; Co 4.31 0.96 -10.84; Si -4.06 2.60 10.84; Si 4.68 -1.77 10.78; Co -0.07 5.40 -10.89; Co -1.87 -6.23 10.36"}, "notes_on_the_results": {"doubts": ["r²SCAN gives CoSi moments here that are probably that functional's error, and which have moved its values at such interfaces by up to about 30%. So the other methods are the better guide.", "In r²SCAN, at the interface, the cell without the guest is magnetic, which may be an artefact."]}, "run_times": ["relaxations with the learned potential PET-MAD, which propose the guest's sites, 3 runs (128 to 180 atoms): 72 to 566 s each on 16 vCPUs (AMD EPYC, Intel Xeon).", "r²SCAN relaxation, 11 runs (128 to 180 atoms): 131 to 1,678 s each on 8 vCPUs (AMD EPYC, AMD EPYC 9755, Intel Xeon).", "r²SCAN single point, with a search for lower electronic states, in the DFT code, 3 runs (128 to 180 atoms): 32 to 241 s each on one H200.", "r²SCAN single point, with a search for lower electronic states, in the DFT code (128 atoms): 523 s on 16 vCPUs (AMD EPYC).", "PBEsol stresses of the perfect crystal, for its lattice, in the DFT code (8 atoms): 11 s on 16 vCPUs (AMD EPYC).", "PBEsol single point, with a search for lower electronic states, in the DFT code, 2 runs (128 atoms): 212 to 222 s each on 16 vCPUs (AMD EPYC, Intel Xeon 6975P-C).", "RPBE stresses of the perfect crystal, for its lattice, in the DFT code (8 atoms): 11 s on 16 vCPUs (AMD EPYC).", "RPBE single point, with a search for lower electronic states, in the DFT code, 2 runs (128 atoms): 240 to 271 s each on 16 vCPUs (AMD EPYC, Intel Xeon 6975P-C).", "r²SCAN single point, with a search for lower electronic states, in the DFT code, in which at least one calculation stopped for want of memory (180 atoms): 9,975 s on 16 vCPUs (AMD EPYC).", "r²SCAN single point, with a search for lower electronic states, in the DFT code, 7 runs (180 atoms): 1,318 to 10,952 s each on 32 vCPUs (AMD EPYC, Intel Xeon).", "PBEsol single point, with a search for lower electronic states, in the DFT code, 4 runs (180 atoms): 21 to 92 s each on one H100.", "PBEsol single point, with a search for lower electronic states, in the DFT code, 2 runs (180 atoms): 18 to 30 s each on one H200.", "RPBE single point, with a search for lower electronic states, in the DFT code, 4 runs (180 atoms): 25 to 48 s each on one H100.", "RPBE single point, with a search for lower electronic states, in the DFT code, 2 runs (180 atoms): 23 to 43 s each on one H200.", "r²SCAN relaxation (180 atoms): 33 s on one H200.", "r²SCAN relaxation, 6 runs (180 atoms): 36 to 91 s each on one H100.", "r²SCAN single point, with a search for lower electronic states, in the DFT code, 3 runs (180 atoms): 71 to 84 s each on one H100."]}